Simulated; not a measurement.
{"formula": "Pd7AsP2", "space_group": "I4/mmm", "property": "Bader charges", "method": {"name": "r²SCAN, with Bader's analysis of the density", "program": "our DFT code", "known_error": "In our tests on over 100 crystals, our DFT code's and VASP's mean charges of an element differed by 0.01 e in the median, and by about 0.3 e at most, in perchlorates, where our DFT code's match a calculation with all the electrons."}, "notes": ["Sites are numbered by element in the order of the structure's list, and are given only where an element's atoms differ by 0.05 e or more.", "A Bader charge is not an oxidation state: in a salt it's usually smaller, and in an alloy it also counts how the atoms share the space.", "Our own script averages the atoms' charges, and gives any maximum of the density on a bond between two like atoms of a non-metal or metalloid to those atoms.", "Electrons between the atoms, as in an electride, count as an atom's unless the density has a maximum there."], "structure": {"cell": {"a": 3.95, "c": 19.533}, "sites": [["Pd", "2a", 0, 0, 0], ["Pd", "4d", 0, 0.5, 0.25], ["Pd", "8g", 0, 0.5, 0.1052], ["As", "2b", 0, 0, 0.5], ["P", "4e", 0, 0, 0.1718]], "relaxed_in": "r²SCAN", "starting_structure": "a calculated one from the Alexandria database"}, "values": {"mean_charges_e": {"Pd": -0.02, "As": 0.05, "P": 0.05}, "charges_of_unlike_sites_e": {"Pd1": -0.1, "Pd2": 0.05, "Pd3": -0.04}, "mean_basin_volumes_Å3": {"Pd": 15.8, "As": 16.5, "P": 12.7}}, "ground_state": {"method": "r²SCAN", "program": "our DFT code", "energy_above_hull_meV_per_atom": 76, "magnetic_order": "none"}, "run_times": {"this_property": ["Our DFT code, r²SCAN single point with Bader charges (10 atoms, 675 k-points): 20 s on 4 vCPUs (AMD EPYC)."]}}